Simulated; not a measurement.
{"formula": "NpPt5Si", "space_group": "P4/mmm", "property": "Bader charges", "method": {"name": "r²SCAN, with Bader's analysis of the density", "program": "our DFT code", "known_error": "In our tests on over 100 crystals, our DFT code's and VASP's mean charges of an element differed by 0.01 e in the median, and by about 0.3 e at most, in perchlorates, where our DFT code's match a calculation with all the electrons."}, "notes": ["A Bader charge is not an oxidation state: in a salt it's usually smaller, and in an alloy it also counts how the atoms share the space.", "Our own script averages the atoms' charges, and gives any maximum of the density on a bond between two like atoms of a non-metal or metalloid to those atoms.", "Electrons between the atoms, as in an electride, count as an atom's unless the density has a maximum there.", "The values leave out spin–orbit coupling.", "The remaining notes are on the crystal's structure and ground state.", "A partly filled 5f shell has several states in r²SCAN, and a calculation can end in one that is up to 0.1 eV per atom above the lowest, with another gap and another ranking of the magnetic orders. In our tests, r²SCAN's volumes for metals with moments on uranium, plutonium or americium ran from 6% too small to 15% too large.", "The ground state's moments on neptunium are the spins alone, without the orbital moments that spin–orbit coupling brings. The real moments on neptunium, and their order, may be quite different, and in many such metals they vanish.", "DFT can miss strong correlation in the 5f bands of neptunium, so the real states at the Fermi level may be quite different.", "r²SCAN can give a metal moments that are too large, or that the real one lacks, and can choose the wrong order."], "caution": "The crystal's structure or ground state is in some doubt; see the notes after the results.", "structure": {"cell": {"a": 4.06, "c": 7.154}, "sites": [["Np", "1a", 0, 0, 0], ["Pt", "1c", 0.5, 0.5, 0], ["Pt", "4i", 0, 0.5, 0.2999], ["Si", "1d", 0.5, 0.5, 0.5]], "relaxed_in": "r²SCAN", "starting_structure": "a guess, made by putting other elements into another crystal's structure, and relaxing or resizing it with learned potentials"}, "values": {"mean_charges_e": {"Np": 1.69, "Pt": -0.63, "Si": 1.47}, "mean_basin_volumes_Å3": {"Np": 16.3, "Pt": 18.7, "Si": 8.1}}, "ground_state": {"method": "r²SCAN", "program": "our DFT code", "energy_above_hull_meV_per_atom": 0, "magnetic_order": "antiferromagnetic", "kind_of_order_is_decided_in_this_method": false}, "notes_on_the_results": {"notes": ["The remaining notes are on the crystal's structure and ground state.", "The magnetic order is undecided, since the lowest states are too close to rank with confidence.", "Spin–orbit coupling takes the ground state's density of states at the Fermi level from 0.41 to 0.01 per eV per atom."]}, "run_times": {"this_property": ["Our DFT code, r²SCAN single point with Bader charges (14 atoms, 392 k-points, spin-polarised): 44 s on 16 vCPUs (Intel Xeon)."]}}